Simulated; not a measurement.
{"formula": "PbTe", "space_group": "Fm-3m", "property": "the elastic constants, and the bulk, shear and Young's moduli, in a hybrid", "method": {"name": "small strains in a hybrid, starting from the crystal as relaxed in HSEsol", "program": "dft", "run_in": "HSEsol", "as_run": ["The DFT code strained the relaxed crystal in HSEsol. Its stresses are corrected for a coarse k-mesh by runs of r²SCAN."], "in_general": "The crystal is strained slightly along each independent direction, in the hybrid that relaxed it and its own magnetic order. Each cell's atoms are relaxed on a coarse k-mesh, and r²SCAN's change of stress on a fine one corrects for that, except in a magnetic or correlated insulator, or where a strain nearly closes r²SCAN's gap. The moduli are Hill's means at 0 K. The DFT code relaxes the crystal and each strained cell's atoms, and gives the stresses. Our own scripts combine them and fit the constants."}, "notes": ["The DFT code strained the relaxed crystal in HSEsol. Its stresses are corrected for a coarse k-mesh by runs of r²SCAN."], "caution": "Some of these results are doubtful; see the notes after them.", "structure": {"cell": {"a": 6.441}, "sites": [["Pb", "4a", 0, 0, 0], ["Te", "4b", 0.5, 0.5, 0.5]], "relaxed_in": "HSEsol", "starting_structure": "a measured one from the Crystallography Open Database"}, "values": {"bulk_modulus_in_GPa": 46, "shear_modulus_in_GPa": 29, "Young's_modulus_in_GPa": 72}, "notes_on_the_results": {"notes": ["Elastic constants in GPa (atoms relaxed under strains of about 1%): C₁₁ = 129, C₁₂ = 4.7, C₄₄ = 16.4.", "A polycrystal, by Hill's mean: bulk modulus 46.2 GPa, shear modulus 28.9 GPa, Young's modulus 71.8 GPa, Poisson's ratio 0.24. The crystal is so anisotropic that the mean is only a rough guide, since Reuss's and Voigt's bounds put the shear modulus between 23.2 and 34.7 GPa.", "Held at the hybrid's lattice and not its own, and with its atoms relaxed, r²SCAN gives a bulk modulus of 51.0 GPa and a shear modulus of 28.9 GPa."]}, "run_times": {"this_calculation": ["r²SCAN relaxation in a fixed cell for the elastic constants, 3 runs (2 atoms, 9×9×9 k-mesh, 1 step): 2 to 5 s each on 4 vCPUs (AMD EPYC), summing to 12 s.", "HSEsol relaxation in a fixed cell for the elastic constants, 2 runs (2 atoms, 5×5×5 k-mesh, 1 step): 6 s each on 16 vCPUs (AMD EPYC).", "r²SCAN single point for the elastic constants, 4 runs (2 atoms): from 1 s (5×5×5 k-mesh) to 3 s (9×9×9 k-mesh) on 4 vCPUs (AMD EPYC), summing to 8 s.", "Together these used 4.5 vCPU-minutes."]}}